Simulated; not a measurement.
{"formula": "Ni2Fe3P6TeO24", "space_group": "R3", "property": "infrared spectrum", "method": {"name": "r²SCAN+U (U = 2.4 eV on Ni and 2.5 eV on Fe), from the harmonic vibrations at Γ and the Born charges, with those charges from Berry phases, and with the electronic permittivity in HSE06", "program": "dft", "known_error": "In our tests of r²SCAN on 200 measured infrared and Raman lines of 41 crystals, half of the frequencies were within 1.6% and nine in ten within 7%, soft ones worst, but no intensity was compared with a measurement; none of those tests was on a magnet."}, "notes": ["In our tests HSE06's electronic permittivity was 5% below the measured one in MnO, and 7 to 25% below PBEsol+U's in four oxides.", "By symmetry, the optical modes are 35A + 35E, seen in both Raman and infrared spectra.", "Only a few kinds of bond are examined in naming a mode's motion, so it may also stretch others.", "The lines are at their harmonic, transverse frequencies. Stability away from Γ wasn't calculated. Intensities are areas, averaged over directions and for a mole of the formula as it's written. A relative one has the largest as 100. Brackets give the direction of the field that is absorbed. Only the main shares of the kinetic energy are given.", "The values leave out spin–orbit coupling.", "The remaining notes are on the crystal's structure and ground state.", "In our tests on oxides, the gap in r²SCAN with a U missed measured ones by 0.5 eV on average, and was about as often too wide as too narrow.", "r²SCAN+U can choose the wrong magnetic order, or give one to a crystal that really has none."], "caution": "Some of these results are doubtful; see the notes after them.", "structure": {"cell": {"a": 8.622, "c": 20.339}, "sites": [["Ni", "3a", 0, 0, -0.0013], ["Ni", "3a", 0, 0, 0.495], ["Fe", "3a", 0, 0, 0.1392], ["Fe", "3a", 0, 0, 0.3494], ["Fe", "3a", 0, 0, 0.6409], ["P", "9b", 0.0054, 0.7066, 0.2435], ["P", "9b", 0.0287, 0.359, 0.4117], ["Te", "3a", 0, 0, 0.8489], ["O", "9b", -0.0022, 0.2223, 0.8136], ["O", "9b", 0.002, 0.8015, 0.3051], ["O", "9b", -0.0012, 0.1692, 0.4195], ["O", "9b", 0.017, 0.8386, 0.9185], ["O", "9b", 0.1336, 0.6686, 0.8481], ["O", "9b", 0.1532, 0.4664, 0.3569], ["O", "9b", 0.1631, 0.6724, 0.2374], ["O", "9b", 0.1706, 0.4844, 0.7349]], "relaxed_in": "r²SCAN+U (U = 2.4 eV on Ni and 2.5 eV on Fe)", "starting_structure": "a calculated one from the Materials Project"}, "values": {"infrared_active_lines": 70, "strongest_line_cm-1": 782, "its_intensity_km_per_mol": 3730, "total_intensity_km_per_mol": 36528, "highest_polar_longitudinal_frequency_cm-1": 1284, "lines": [{"frequency_cm-1": 73, "symmetry": "E (⊥ c)", "relative_intensity": 0, "raman_active": true, "kinetic_energy": "O 74%"}, {"frequency_cm-1": 93, "symmetry": "E (⊥ c)", "relative_intensity": 0, "raman_active": true, "kinetic_energy": "O 82%"}, {"frequency_cm-1": 97, "symmetry": "A (∥ c)", "relative_intensity": 0, "raman_active": true, "kinetic_energy": "O 71%", "motion": "turns PO₄ groups"}, {"frequency_cm-1": 116, "symmetry": "A (∥ c)", "relative_intensity": 0, "raman_active": true, "kinetic_energy": "O 80%", "motion": "turns PO₄ groups"}, {"frequency_cm-1": 135, "symmetry": "E (⊥ c)", "relative_intensity": 0, "raman_active": true, "kinetic_energy": "Ni 35%, O 28%, Fe 17%"}, {"frequency_cm-1": 140, "symmetry": "E (⊥ c)", "relative_intensity": 0, "raman_active": true, "kinetic_energy": "O 44%, Ni 24%, Fe 19%"}, {"frequency_cm-1": 146, "symmetry": "A (∥ c)", "relative_intensity": 0, "raman_active": true, "kinetic_energy": "O 96%", "motion": "turns PO₄ groups"}, {"frequency_cm-1": 148, "symmetry": "E (⊥ c)", "relative_intensity": 0, "raman_active": true, "kinetic_energy": "Ni 50%, O 17%"}, {"frequency_cm-1": 155, "symmetry": "A (∥ c)", "relative_intensity": 0, "raman_active": true, "kinetic_energy": "O 50%, Fe 22%"}, {"frequency_cm-1": 156, "symmetry": "E (⊥ c)", "relative_intensity": 2, "raman_active": true, "kinetic_energy": "Ni 43%, O 25%, Fe 16%"}, {"frequency_cm-1": 164, "symmetry": "A (∥ c)", "relative_intensity": 0, "raman_active": true, "kinetic_energy": "O 60%, P 17%"}, {"frequency_cm-1": 189, "symmetry": "A (∥ c)", "relative_intensity": 9, "raman_active": true, "kinetic_energy": "O 52%, Ni 32%"}, {"frequency_cm-1": 193, "symmetry": "E (⊥ c)", "relative_intensity": 0, "raman_active": true, "kinetic_energy": "O 56%, Fe 28%"}, {"frequency_cm-1": 195, "symmetry": "A (∥ c)", "relative_intensity": 4, "raman_active": true, "kinetic_energy": "O 69%, P 15%", "motion": "shifts PO₄ groups"}, {"frequency_cm-1": 198, "symmetry": "E (⊥ c)", "relative_intensity": 2, "raman_active": true, "kinetic_energy": "O 64%, Fe 20%"}, {"frequency_cm-1": 200, "symmetry": "A (∥ c)", "relative_intensity": 2, "raman_active": true, "kinetic_energy": "O 60%, Ni 22%"}, {"frequency_cm-1": 214, "symmetry": "E (⊥ c)", "relative_intensity": 3, "raman_active": true, "kinetic_energy": "O 67%"}, {"frequency_cm-1": 222, "symmetry": "A (∥ c)", "relative_intensity": 0, "raman_active": true, "kinetic_energy": "Fe 45%, O 33%"}, {"frequency_cm-1": 234, "symmetry": "E (⊥ c)", "relative_intensity": 0, "raman_active": true, "kinetic_energy": "O 71%"}, {"frequency_cm-1": 247, "symmetry": "E (⊥ c)", "relative_intensity": 9, "raman_active": true, "kinetic_energy": "O 77%"}, {"frequency_cm-1": 249, "symmetry": "A (∥ c)", "relative_intensity": 0, "raman_active": true, "kinetic_energy": "O 52%, Ni 26%"}, {"frequency_cm-1": 255, "symmetry": "E (⊥ c)", "relative_intensity": 2, "raman_active": true, "kinetic_energy": "O 92%", "motion": "turns PO₄ groups"}, {"frequency_cm-1": 256, "symmetry": "A (∥ c)", "relative_intensity": 0, "raman_active": true, "kinetic_energy": "O 59%, Ni 19%, Fe 18%"}, {"frequency_cm-1": 263, "symmetry": "A (∥ c)", "relative_intensity": 0, "raman_active": true, "kinetic_energy": "O 56%, Ni 26%"}, {"frequency_cm-1": 265, "symmetry": "E (⊥ c)", "relative_intensity": 27, "raman_active": true, "kinetic_energy": "O 74%"}, {"frequency_cm-1": 278, "symmetry": "A (∥ c)", "relative_intensity": 0, "raman_active": true, "kinetic_energy": "O 73%"}, {"frequency_cm-1": 283, "symmetry": "A (∥ c)", "relative_intensity": 0, "raman_active": true, "kinetic_energy": "O 60%, Fe 31%"}, {"frequency_cm-1": 299, "symmetry": "E (⊥ c)", "relative_intensity": 29, "raman_active": true, "kinetic_energy": "O 71%"}, {"frequency_cm-1": 314, "symmetry": "E (⊥ c)", "relative_intensity": 58, "raman_active": true, "kinetic_energy": "O 55%, Fe 36%"}, {"frequency_cm-1": 325, "symmetry": "E (⊥ c)", "relative_intensity": 22, "raman_active": true, "kinetic_energy": "O 58%, Fe 34%"}, {"frequency_cm-1": 326, "symmetry": "A (∥ c)", "relative_intensity": 0, "raman_active": true, "kinetic_energy": "Fe 45%, O 27%, Ni 17%"}, {"frequency_cm-1": 336, "symmetry": "A (∥ c)", "relative_intensity": 59, "raman_active": true, "kinetic_energy": "O 58%, Fe 34%", "motion": "stretches Fe–O"}, {"frequency_cm-1": 339, "symmetry": "E (⊥ c)", "relative_intensity": 15, "raman_active": true, "kinetic_energy": "O 67%, Fe 23%"}, {"frequency_cm-1": 376, "symmetry": "A (∥ c)", "relative_intensity": 0, "raman_active": true, "kinetic_energy": "O 74%, P 20%"}, {"frequency_cm-1": 379, "symmetry": "E (⊥ c)", "relative_intensity": 17, "raman_active": true, "kinetic_energy": "O 97%", "motion": "bends PO₄ groups"}, {"frequency_cm-1": 416, "symmetry": "A (∥ c)", "relative_intensity": 0, "raman_active": true, "kinetic_energy": "O 95%", "motion": "bends PO₄ groups"}, {"frequency_cm-1": 422, "symmetry": "A (∥ c)", "relative_intensity": 0, "raman_active": true, "kinetic_energy": "O 92%", "motion": "bends PO₄ groups"}, {"frequency_cm-1": 423, "symmetry": "E (⊥ c)", "relative_intensity": 0, "raman_active": true, "kinetic_energy": "O 91%", "motion": "bends PO₄ groups"}, {"frequency_cm-1": 448, "symmetry": "E (⊥ c)", "relative_intensity": 0, "raman_active": true, "kinetic_energy": "O 99%", "motion": "bends PO₄ groups"}, {"frequency_cm-1": 458, "symmetry": "E (⊥ c)", "relative_intensity": 0, "raman_active": true, "kinetic_energy": "O 97%", "motion": "bends PO₄ groups"}, {"frequency_cm-1": 467, "symmetry": "A (∥ c)", "relative_intensity": 0, "raman_active": true, "kinetic_energy": "O 91%", "motion": "bends PO₄ groups"}, {"frequency_cm-1": 478, "symmetry": "A (∥ c)", "relative_intensity": 0, "raman_active": true, "kinetic_energy": "O 91%", "motion": "bends PO₄ groups"}, {"frequency_cm-1": 517, "symmetry": "E (⊥ c)", "relative_intensity": 3, "raman_active": true, "kinetic_energy": "O 63%, P 34%", "motion": "bends PO₄ groups"}, {"frequency_cm-1": 520, "symmetry": "E (⊥ c)", "relative_intensity": 0, "raman_active": true, "kinetic_energy": "O 63%, P 35%", "motion": "bends PO₄ groups"}, {"frequency_cm-1": 531, "symmetry": "A (∥ c)", "relative_intensity": 0, "raman_active": true, "kinetic_energy": "O 53%, P 42%", "motion": "bends PO₄ groups"}, {"frequency_cm-1": 532, "symmetry": "A (∥ c)", "relative_intensity": 0, "raman_active": true, "kinetic_energy": "O 61%, P 38%", "motion": "bends PO₄ groups"}, {"frequency_cm-1": 537, "symmetry": "E (⊥ c)", "relative_intensity": 3, "raman_active": true, "kinetic_energy": "O 63%, P 33%", "motion": "bends PO₄ groups"}, {"frequency_cm-1": 542, "symmetry": "A (∥ c)", "relative_intensity": 1, "raman_active": true, "kinetic_energy": "O 61%, P 38%", "motion": "bends PO₄ groups"}, {"frequency_cm-1": 548, "symmetry": "E (⊥ c)", "relative_intensity": 4, "raman_active": true, "kinetic_energy": "O 59%, P 37%", "motion": "bends PO₄ groups"}, {"frequency_cm-1": 557, "symmetry": "A (∥ c)", "relative_intensity": 0, "raman_active": true, "kinetic_energy": "O 59%, P 34%", "motion": "bends PO₄ groups"}, {"frequency_cm-1": 620, "symmetry": "A (∥ c)", "relative_intensity": 34, "raman_active": true, "kinetic_energy": "O 67%, P 32%", "motion": "bends PO₄ groups"}, {"frequency_cm-1": 622, "symmetry": "E (⊥ c)", "relative_intensity": 0, "raman_active": true, "kinetic_energy": "O 72%, P 25%", "motion": "bends PO₄ groups"}, {"frequency_cm-1": 638, "symmetry": "E (⊥ c)", "relative_intensity": 0, "raman_active": true, "kinetic_energy": "O 69%, P 26%", "motion": "bends PO₄ groups"}, {"frequency_cm-1": 657, "symmetry": "A (∥ c)", "relative_intensity": 0, "raman_active": true, "kinetic_energy": "O 75%, P 19%", "motion": "bends PO₄ groups"}, {"frequency_cm-1": 782, "symmetry": "E (⊥ c)", "relative_intensity": 100, "raman_active": true, "kinetic_energy": "O 71%, P 29%", "motion": "stretches P–O antisymmetrically"}, {"frequency_cm-1": 870, "symmetry": "A (∥ c)", "relative_intensity": 18, "raman_active": true, "kinetic_energy": "O 76%, P 24%", "motion": "stretches P–O antisymmetrically"}, {"frequency_cm-1": 893, "symmetry": "E (⊥ c)", "relative_intensity": 57, "raman_active": true, "kinetic_energy": "O 65%, P 35%", "motion": "stretches P–O antisymmetrically"}, {"frequency_cm-1": 970, "symmetry": "A (∥ c)", "relative_intensity": 21, "raman_active": true, "kinetic_energy": "O 78%, P 21%", "motion": "stretches P–O"}, {"frequency_cm-1": 991, "symmetry": "E (⊥ c)", "relative_intensity": 40, "raman_active": true, "kinetic_energy": "O 79%, P 21%", "motion": "stretches P–O"}, {"frequency_cm-1": 1003, "symmetry": "E (⊥ c)", "relative_intensity": 75, "raman_active": true, "kinetic_energy": "O 77%, P 23%", "motion": "stretches P–O"}, {"frequency_cm-1": 1018, "symmetry": "E (⊥ c)", "relative_intensity": 70, "raman_active": true, "kinetic_energy": "O 71%, P 29%", "motion": "stretches P–O"}, {"frequency_cm-1": 1041, "symmetry": "A (∥ c)", "relative_intensity": 8, "raman_active": true, "kinetic_energy": "O 92%", "motion": "stretches P–O"}, {"frequency_cm-1": 1061, "symmetry": "A (∥ c)", "relative_intensity": 0, "raman_active": true, "kinetic_energy": "O 72%, P 28%", "motion": "stretches P–O antisymmetrically"}, {"frequency_cm-1": 1089, "symmetry": "E (⊥ c)", "relative_intensity": 87, "raman_active": true, "kinetic_energy": "O 76%, P 24%", "motion": "stretches P–O"}, {"frequency_cm-1": 1100, "symmetry": "A (∥ c)", "relative_intensity": 13, "raman_active": true, "kinetic_energy": "O 72%, P 28%", "motion": "stretches P–O antisymmetrically"}, {"frequency_cm-1": 1117, "symmetry": "E (⊥ c)", "relative_intensity": 73, "raman_active": true, "kinetic_energy": "O 67%, P 33%", "motion": "stretches P–O antisymmetrically"}, {"frequency_cm-1": 1129, "symmetry": "E (⊥ c)", "relative_intensity": 2, "raman_active": true, "kinetic_energy": "O 61%, P 39%", "motion": "stretches P–O antisymmetrically"}, {"frequency_cm-1": 1143, "symmetry": "A (∥ c)", "relative_intensity": 7, "raman_active": true, "kinetic_energy": "O 67%, P 33%", "motion": "stretches P–O antisymmetrically"}, {"frequency_cm-1": 1220, "symmetry": "A (∥ c)", "relative_intensity": 72, "raman_active": true, "kinetic_energy": "O 63%, P 37%", "motion": "stretches P–O antisymmetrically"}, {"frequency_cm-1": 1230, "symmetry": "A (∥ c)", "relative_intensity": 19, "raman_active": true, "kinetic_energy": "O 65%, P 35%", "motion": "stretches P–O antisymmetrically"}]}, "ground_state": {"method": "r²SCAN+U", "program": "dft", "energy_above_hull_meV_per_atom": 48, "magnetic_order": "ferrimagnetic", "kind_of_order_is_decided_in_this_method": false}, "notes_on_the_results": {"notes": ["The second strongest line, at 1089 cm⁻¹, is 87% as strong as the strongest, so a small error could make them change places.", "The Born charges, as means over directions and each element's atoms, are 2.40 for Ni, 4.06 for Fe, 4.20 for P, 5.03 for Te and −1.97 for O. A line's dipole needn't follow from the mean Born charges, since their principal values run from 1.97 to 3.08 for Ni, from 3.41 to 4.93 for P and from −3.66 to −0.77 for O.", "The remaining notes are on the crystal's structure and ground state.", "The magnetic order is undecided, since the lowest states are too close to rank with confidence."]}, "run_times": {"this_property": ["r²SCAN+U finite-difference Γ-point phonons with their ground state (36 atoms, 4×4×4 k-mesh, spin-polarised): 56 min on 16 vCPUs (Intel Xeon).", "r²SCAN+U single point with Berry-phase polarisation, 73 runs (36 atoms, 5×5×5 k-mesh, spin-polarised): 51 s to 7.0 min each on 16 vCPUs, summing to 2.3 h.", "HSE06 single point (36 atoms, 3×3×3 k-mesh, spin-polarised): 8.3 min on 16 vCPUs (Intel Xeon).", "HSE06 DFPT permittivity and Born charges with their ground state (36 atoms, 3×3×3 k-mesh, further k-points of its own for the field's response, spin-polarised): 7.7 min on 32 vCPUs (AMD EPYC).", "Together these used 58 vCPU-hours."]}}